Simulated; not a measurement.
{"formula": "La3NiIr2Zn3", "space_group": "P-62m", "property": "surface energy and work function", "of": {"face": "(1 0 -1 0)", "terminations": ["half a plane of Zn, with Ir at 0.71 Å beneath it as cut", "half a plane of Zn, with LaNiZn at 1.40 Å beneath it as cut"]}, "method": {"name": "r²SCAN on a slab", "program": "dft", "known_error": "In our r²SCAN tests, work functions were 0.2 eV too low on average and up to 0.7 (37 faces of 16 crystals), and five elements' mean surface energies within 21% of measurement; compounds' are untested."}, "notes": ["The slab has no spin, so any moment that Ni would take up at the face is left out.", "The surface stress is rough: in our test on one face of a metal, it went from 0.8 to 1.9 N/m with the mesh and the thickness.", "The cut leaves half of one plane on each side, and a face that ends in a whole plane can have very different values.", "The cut breaks 17.2 La–Zn (3.30 to 3.31 Å), 6.9 Ir–Zn (2.94 Å), 6.9 La–Ir (2.96 Å), 6.9 La–La (3.80 Å), 3.4 La–Ni (3.06 Å), 3.4 Ni–Zn (2.56 Å) and 3.4 Zn–Zn (2.81 Å) bonds per nm², for the two new faces together.", "The slab's two sides differ, so its energy and stress are their means, and any pair of numbers is in the order of the terminations.", "The slab is bare and stoichiometric. A learned potential (PET-OMat) chose its cut and starting positions, from which r²SCAN relaxed it, with its middle held. A reconstruction may have been missed, and no other thickness was tried.", "The values leave out spin–orbit coupling."], "structure": {"cell": {"a": 7.319, "c": 3.975}, "sites": [["La", "3f", 0.4181, 0, 0], ["Ni", "1a", 0, 0, 0], ["Ir", "2d", "1/3", "2/3", 0.5], ["Zn", "3g", 0.7785, 0, 0.5]], "relaxed_in": "r²SCAN", "starting_structure": "a calculated one from the Open Quantum Materials Database", "slab": {"atoms": 36, "thickness_A": 12.7, "surface_cell": {"a": 3.97, "b": 14.64, "gamma": 90.0}}}, "values": {"mean_surface_energy_J_per_m2": 1.03, "work_function_eV": [3.4, 3.15], "mean_tensile_surface_stress_averaged_over_directions_N_per_m": 0.6, "outer_atoms_move_out_from_slab_middle_A": [{"Zn": -0.26}, {"Zn": -0.26}]}, "ground_state": {"method": "r²SCAN", "program": "dft", "energy_above_hull_meV_per_atom": 15, "magnetic_order": "none"}, "notes_on_the_results": {"notes": ["Another cut of this face gives 0.99 J/m², as the mean of its two sides."]}, "run_times": {"this_property": ["The learned potential PET-OMat, first guess at the structure, which DFT may not use (9 atoms): 9 s on 4 vCPUs (AMD EPYC).", "The learned potential PET-OMat, screening and relaxations of candidate slabs, 4 runs (at most 112 atoms): from 20 s (1 face) to 4.0 min (10 faces) on 16 vCPUs (AMD EPYC), summing to 6.0 min.", "r²SCAN relaxation in a fixed cell, 5 runs (cell with vacuum): from 16 s (27 atoms, 25 k-points, 5 steps) to 5.8 min (54 atoms, 20 k-points, 9 steps) on 16 vCPUs, summing to 9.5 min.", "r²SCAN single point, 7 runs: from 17 s (27 atoms, 64 k-points, cell with vacuum) to 3.0 min (36 atoms, 56 k-points, cell with vacuum) on 16 vCPUs, summing to 8.4 min.", "r²SCAN single point, 3 runs (9 atoms): from 49 s (1,088 k-points) to 3.1 min (1,260 k-points) on 4 vCPUs (Intel Xeon), summing to 6.9 min.", "Together these used 6.9 vCPU-hours.", "These runs were for 5 cuts of its faces together."]}}